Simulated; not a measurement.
{"formula": "PtSnSe", "space_group": "Pca2_1", "property": "Seebeck coefficient against doping and temperature", "of": {"carriers": "electrons"}, "method": {"name": "Boltzmann equation at a constant relaxation time, on r²SCAN's bands with spin–orbit coupling", "program": "The DFT code and BoltzTraP2 26.3.1", "known_error": "In our tests on 18 doped crystals with gaps under 1 eV in r²SCAN, it missed 76 measured coefficients by 24 μV/K in the median, and nine in ten by under 100."}, "notes": ["The undoped values hang on the gap, and the coefficient above all on the assumption that electrons and holes have the same relaxation time. At 300 K they hold only for a perfect crystal, since a real one's defects can outnumber so few carriers.", "Each mass is that of one parabolic band with as many electrons and the same conductivity or Seebeck coefficient. Those are of the electrons alone, and count the undoped crystal's own among them.", "The values without an axis are for grains of all orientations side by side.", "While one sign of carrier conducts, the coefficient depends on how the relaxation time changes with energy, and not on its length. The second set of values has scattering in proportion to the density of states, which in doped crystals missed measurements by more, nearly always falling short, and sometimes had the wrong sign.", "Doping only moves the Fermi level in the static crystal's bands, which is crude at 10²¹ per cm³. Phonon drag and polarons are left out, and whether the crystal can be so doped or so heated isn't calculated."], "caution": "Some of these results are doubtful; see the notes after them.", "values": {"net_doping_per_cm3": [1e+18, 1e+19, 1e+20, 1e+21], "seebeck_coefficient_microvolt_per_K": {"300 K": [-364, -192, -87, -35], "600 K": [-346, -315, -163, -70], "900 K": [-120, -249, -223, -102]}, "seebeck_coefficient_with_scattering_by_density_of_states_microvolt_per_K": {"300 K": [-278, -103, -1, -4], "600 K": [-349, -200, -52, -10], "900 K": [-243, -230, -103, -21]}, "seebeck_coefficient_by_axis_microvolt_per_K": {"a": {"300 K": [-365, -193, -84, -35], "600 K": [-383, -314, -160, -70], "900 K": [-180, -278, -222, -102]}, "b": {"300 K": [-364, -192, -90, -40], "600 K": [-237, -318, -171, -76], "900 K": [18, -170, -231, -108]}, "c": {"300 K": [-364, -191, -88, -33], "600 K": [-397, -314, -160, -66], "900 K": [-203, -287, -218, -97]}}, "conductivity_over_relaxation_time_1e18_per_ohm_m_s": {"300 K": [0.15, 1.4, 11, 58], "600 K": [0.18, 1.1, 9.3, 56], "900 K": [1.0, 1.4, 7.9, 53]}, "conductivity_over_relaxation_time_by_axis_1e18_per_ohm_m_s": {"a": {"300 K": [0.15, 1.4, 11, 56], "600 K": [0.17, 1.1, 9.1, 54], "900 K": [0.92, 1.3, 7.7, 51]}, "b": {"300 K": [0.12, 1.1, 8.5, 53], "600 K": [0.15, 0.88, 7.4, 51], "900 K": [1.1, 1.3, 6.5, 48]}, "c": {"300 K": [0.18, 1.8, 13, 65], "600 K": [0.2, 1.4, 11, 63], "900 K": [1.1, 1.6, 9.4, 60]}}, "undoped_seebeck_coefficient_microvolt_per_K": {"300 K": -293, "600 K": -145, "900 K": -97}, "undoped_seebeck_coefficient_with_scattering_by_density_of_states_microvolt_per_K": {"300 K": -704, "600 K": -364, "900 K": -242}, "undoped_seebeck_coefficient_by_axis_microvolt_per_K": {"a": {"300 K": -391, "600 K": -235, "900 K": -161}, "b": {"300 K": 36, "600 K": 62, "900 K": 44}, "c": {"300 K": -521, "600 K": -272, "900 K": -186}}, "undoped_conductivity_over_relaxation_time_1e18_per_ohm_m_s": {"300 K": 0.00043, "600 K": 0.12, "900 K": 1.0}, "undoped_conductivity_over_relaxation_time_by_axis_1e18_per_ohm_m_s": {"a": {"300 K": 0.0004, "600 K": 0.11, "900 K": 0.89}, "b": {"300 K": 0.00044, "600 K": 0.12, "900 K": 1.1}, "c": {"300 K": 0.00046, "600 K": 0.13, "900 K": 1.1}}, "undoped_carriers_of_each_sign_per_cm3": {"300 K": 2000000000000000.0, "600 K": 7e+17, "900 K": 7.6e+18}, "fermi_level_above_the_conduction_band_bottom_eV": {"300 K": [-0.04, 0.04, 0.15, 0.38], "600 K": [-0.14, -0.03, 0.12, 0.37], "900 K": [-0.15, -0.11, 0.06, 0.34]}, "conductivity_mass_in_electron_masses": {"300 K": [0.19, 0.2, 0.26, 0.49], "600 K": [0.25, 0.25, 0.3, 0.5], "900 K": [0.32, 0.32, 0.36, 0.53]}, "seebeck_mass_in_electron_masses": {"300 K": [0.36, 0.42, 0.66, 1.2], "600 K": [0.56, 0.59, 0.74, 1.2], "900 K": [0.76, 0.77, 0.86, 1.2]}, "highest_power_factor_over_relaxation_time_1e10_W_per_m_K2_s": {"300 K": 8.3, "600 K": 28, "900 K": 55}, "doping_at_that_power_factor_per_cm3": {"300 K": 1e+20, "600 K": 5e+20, "900 K": 9e+20}, "seebeck_coefficient_at_that_power_factor_microvolt_per_K": {"300 K": -77, "600 K": -89, "900 K": -107}, "with_a_coefficient_of_at_least_100_microvolt_per_K": {"highest_power_factor_over_relaxation_time_1e10_W_per_m_K2_s": {"300 K": 7.9, "600 K": 28}, "doping_at_that_power_factor_per_cm3": {"300 K": 7e+19, "600 K": 4e+20}, "seebeck_coefficient_at_that_power_factor_microvolt_per_K": {"300 K": -101, "600 K": -101}}, "gap_of_these_bands_eV": 0.45}, "structure": {"cell": {"a": 6.319, "b": 6.335, "c": 6.297}, "sites": [["Pt", "4a", 0.0009, 0.2457, 0], ["Sn", "4a", 0.1207, 0.6276, 0.1201], ["Se", "4a", 0.1223, 0.1286, 0.3783]], "relaxed_in": "r²SCAN", "starting_structure": "a calculated one from the Materials Cloud three-dimensional crystals database, as copied in the data set Massive Atomic Diversity"}, "ground_state": {"method": "r²SCAN", "program": "dft", "energy_above_hull_meV_per_atom": 0, "magnetic_order": "none"}, "notes_on_the_results": {"notes": ["The undoped crystal's own electrons and holes change the coefficient by 10 μV/K or more up to 10¹⁸ per cm³ at 600 K and up to 10¹⁹ at 900 K, and the second set's often at heavier doping and lower temperature too. Those values hang on the gap, and on giving electrons and holes the same relaxation time. r²SCAN usually makes a gap too narrow. HSE06 gives these bands a gap of 0.67 eV.", "The bands have a gap of 0.45 eV, against a gap of 0.44 eV without spin–orbit coupling.", "Within 0.3 eV of their bottom, the conduction bands have minima at a point near k = (0.42, 0.5, 0.4) (4 valleys, in one spin–orbit branch), at a point near k = (0.4, 0.5, 0.38) (4 valleys, in one spin–orbit branch, 0.06 eV higher), at a point near k = (0, 0.1, 0) (2 valleys, 0.14 eV higher) and at Γ (one valley, 0.28 eV higher). Here k is in the reciprocal axes of the conventional cell. Valleys with a barrier of under 15 meV between them count as one. Where the coupling parts the spins, a valley that is named for a point may lie beside it. Where two bands cross, the interpolation can make the crossing look like a valley.", "The sums count the calculated bands' states within 1.2 eV of the band edges, with BoltzTraP2's limit on the Fermi function's argument (fd._FD_XMAX) set to 60. For the second set, our script finds the mean squared velocity at each energy in bins of 0.005 meV, on up to eight randomly shifted k-meshes.", "BoltzTraP2 interpolated the bands from 544 k-points that symmetry leaves distinct, and misses further points near the edges by about 3 meV. As a check, the sums were repeated with those further points in the interpolation, with other random shifts. That changes the given tables of Seebeck coefficients and conductivities by 2% or less, with a coefficient's size taken as at least 86 μV/K and at most 500.", "The highest power factor is sought among the dopings of 10¹⁷ to 10²¹ per cm³ that give the coefficient the carriers' own sign, and leave the Fermi level within 0.5 eV of the gap. At 300 and 600 K its coefficient is under 100 μV/K in size, so the carriers' own conduction of heat would leave a poor thermoelectric.", "The remaining notes are on the crystal's structure and ground state.", "In r²SCAN, a gap as narrow as this crystal's is often half the real one, or less."]}, "run_times": {"this_property": ["r²SCAN+SOC single point with band energies, 5 runs (12 atoms, 96 k-points): from 71 s (bands at 80 k-points) to 2.2 min (bands at 197 k-points) on 16 vCPUs (AMD EPYC), summing to 8.5 min.", "BoltzTraP2, band interpolation and Boltzmann transport, 2 runs (12 atoms, 22 bands): 46 s (580 irreducible k-points) and 47 s (544 irreducible k-points) on 4 vCPUs (AMD EPYC).", "BoltzTraP2, band interpolation and search for valleys (12 atoms, 22 bands, 544 irreducible k-points): 11 s on 4 vCPUs (AMD EPYC).", "Together these used 2.4 vCPU-hours."]}}